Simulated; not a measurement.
{"formula": "BaLaGa", "space_group": "P4/nmm", "property": "one free layer's structure and bands, and the energy to peel it off the crystal", "method": {"name": "r²SCAN+rVV10", "program": "dft", "known_error": "Layers with moments or a Hubbard U are all but untested against measurement, and in our tests of r²SCAN+rVV10 on others its exfoliation energies lay within the wide scatter of measurements for three crystals and 35% under the one measurement for a fourth, and of gapless layers only graphene has been compared, whose work function it put 0.3 eV too low."}, "notes": ["The layer's values leave out spin–orbit coupling.", "The free layer keeps the order of spins that it has within the crystal, though the crystal as a whole is antiferromagnetic, and no other was tried.", "r²SCAN can give a metal moments that the real one lacks, so the layer's may be false, and so may the bands that it has with them.", "The layer was relaxed with about 14 Å of vacuum between its images, keeping its symmetry, and wasn't tested for distortions or unstable vibrations. Its cell is converged to about 0.3% by its stress, with any steps made between relaxations in fixed cells.", "The space group and the ground state are the bulk crystal's, as are the sizes of the errors in the later notes, though their warnings about the method hold for the layer too.", "The remaining notes are on the crystal's structure and ground state.", "r²SCAN+rVV10 can give a metal moments that are too large, or that the real one lacks, and can choose the wrong order."], "caution": "Some of these results are doubtful; see the notes after them.", "structure": {"free_layer": {"layer_group_in_its_standard_setting": "p4/nmm", "cell": {"a": 4.028, "b": 4.028, "gamma": 90.0}, "columns": ["element", "x", "y", "height_Å", "moment_within_its_sphere_μB"], "atoms": [["Ba", 0.5, 0.5, -4.622, -0.02], ["Ba", 0.0, 0.0, 4.622, -0.02], ["La", 0.5, 0.5, -1.166, 0.23], ["La", 0.0, 0.0, 1.166, 0.23], ["Ga", 0.0, 0.0, -2.61, -0.02], ["Ga", 0.5, 0.5, 2.61, -0.02]], "relaxed_in": "r²SCAN+rVV10"}, "bulk_crystal": {"origin_choice": 2, "cell": {"a": 4.043, "c": 13.239}, "sites": [["Ba", "2c", 0.25, 0.25, 0.1485], ["La", "2c", 0.25, 0.25, 0.4114], ["Ga", "2c", 0.25, 0.25, 0.6932]], "relaxed_in": "r²SCAN+rVV10", "starting_structure": "a calculated one from the Alexandria database"}}, "values": {"exfoliation_energy_meV_per_Å2": 44.7, "exfoliation_energy_meV_per_atom": 122, "layer_band_gap_eV": 0.0, "layer_states_at_fermi_level_per_eV_per_atom": 0.81, "layer_work_function_eV": 2.73, "layer_magnetic_order": "ferromagnetic", "layer_net_moment_μB_per_formula_unit": 0.36, "layer_thickness_between_outermost_nuclei_Å": 9.24, "layer_strain_when_freed_percent": {"least": -0.5, "greatest": -0.3}, "layer_spacing_in_the_crystal_Å": 13.24, "shortest_contact_between_layers_Å": 4.86}, "ground_state": {"method": "r²SCAN+rVV10", "program": "dft", "energy_above_hull_meV_per_atom": 63, "magnetic_order": "antiferromagnetic", "kind_of_order_is_decided_in_this_method": false}, "notes_on_the_results": {"notes": ["Those differ slightly, which adds to the error of any difference between the runs, and can by itself fail a check.", "The shortest contact between the crystal's layers is Ba–Ba, which may be partly a chemical bond, unlike those in the van der Waals crystals of our tests.", "The remaining notes are on the crystal's structure and ground state.", "The crystal's relaxation began in space group Pmmn with 6 atoms in the primitive cell, and ended within 0.03 Å of the higher symmetry of space group P4/nmm.", "The magnetic order is undecided, since the lowest states are too close to rank with confidence."]}, "run_times": {"this_property": ["r²SCAN+rVV10 single point, 2 runs (12 atoms, 588 k-points, spin-polarised): 80 s to 11 min each on 16 vCPUs (Intel Xeon).", "r²SCAN+rVV10 single point (6 atoms, 196 k-points, spin-polarised, cell with vacuum): 85 s on 16 vCPUs (Intel Xeon).", "r²SCAN+rVV10 single point (6 atoms, 196 k-points, spin-polarised, cell with vacuum): 4.1 min on 4 vCPUs (Intel Xeon).", "r²SCAN+rVV10 relaxation in a fixed cell, 4 runs (6 atoms, 196 k-points, spin-polarised, cell with vacuum): from 42 s (4 steps) to 5.6 min (6 steps) on 16 vCPUs, summing to 9.6 min.", "r²SCAN+rVV10 single point with band energies (6 atoms, 196 k-points, bands at 70 k-points, spin-polarised, cell with vacuum): 26 s on 16 vCPUs (AMD EPYC).", "Together these used 6.6 vCPU-hours."]}}